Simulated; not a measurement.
{"formula": "Cu2TiTe3", "space_group": "C2/m", "property": "point defect", "of": {"defect": "Ti vacancy"}, "method": {"name": "r²SCAN supercell at one k-point, searched from several starting structures in PBEsol, corrected for its size, and set against HSE06's band edges", "program": "VASP 6.6.1, with our DFT code for the band edges and the permittivity, and pydefect 0.10.1 for the correction", "known_error": "This sort of defect wasn't checked systematically, but donors' levels deeper than 0.1 eV were 0.4 eV from measured ones on average, and anion vacancies' 0.6 eV; formation energies were 0.5 eV off for Schottky and Frenkel pairs, nearly all in halides, and a like calculation of neutral oxygen vacancies was 0.8 eV off; those tests had no host whose gap r²SCAN closes."}, "notes": ["Charges from +2 to −4 were calculated, in a supercell of 48 atoms whose images lie 10.8 Å apart. There, at one mean-value k-point, away from Γ, VASP relaxed 37 defect structures with PBEsol, and then, with r²SCAN, the best at each charge that the defect held. A relaxation stops, often at its first step in the second functional, once it is predicted to gain under 4 meV more in the first or 8 meV in the second, and that gain is counted. One that runs out of steps may have up to 50 meV left. The size correction (after Kumagai and Oba) uses a static permittivity of 14 to 35 by axis, from our DFT code's perturbation theory with r²SCAN. That functional gives this crystal next to no gap, so the permittivity is a rough one, from a coarse k-mesh that avoids the points of high symmetry.", "At a charge of −2 or above, the vacancy's holes can bond the anions around it in many ways. So further starting structures brought those anions together, or moved one towards the empty site. The most promising new structures, if any, were also relaxed in r²SCAN, and count where it finds them clearly lower. A still lower one isn't ruled out.", "The remaining notes are on the crystal's structure and ground state.", "r²SCAN puts Cu's and Ag's filled d levels too high, so such a compound's gap is typically 0.6 to 1.1 eV too narrow, and can close."], "caution": "Some of these results are doubtful; see the notes after them.", "structure": {"cell": {"a": 19.987, "b": 4.003, "c": 7.179, "beta": 97.69}, "sites": [["Cu", "4i", 0.0456, 0, 0.1521], ["Cu", "4i", 0.2852, 0, 0.575], ["Ti", "4i", 0.3537, 0, 0.9393], ["Te", "4i", 0.0859, 0, 0.8317], ["Te", "4i", 0.2481, 0, 0.2117], ["Te", "4i", 0.4158, 0, 0.6369]], "relaxed_in": "r²SCAN", "starting_structure": "a measured one from the Crystallography Open Database"}, "values": {"host_band_gap_eV": 0.4, "stable_charges": [0, -1, -2], "transition_levels": [{"charges": "0/-1", "above_valence_band_eV": 0.01, "below_conduction_band_eV": 0.38, "kind": "shallow acceptor"}, {"charges": "-1/-2", "above_valence_band_eV": 0.05, "below_conduction_band_eV": 0.34, "kind": "shallow acceptor"}], "formation_energy_with_fermi_level_at_valence_band_top_eV": {"0": 1.22, "-1": 1.23, "-2": 1.28, "-3": 1.87, "-4": 2.91}, "formation_energy_with_fermi_level_in_mid_gap_eV": 0.89, "growth_for_these_energies": {"favours_the_defect": "most", "chemical_potentials_from_elements_at_0_K_eV": {"Ti": -2.51}, "in_equilibrium_with": ["elemental Te", "solid Cu₃TiTe₄ from OQMD"]}, "opposite_growth": {"chemical_potentials_from_elements_at_0_K_eV": {"Ti": -1.55}, "in_equilibrium_with": ["elemental Cu", "solid TiTe₂ from the Materials Project"], "adds_to_formation_energy_eV": 0.96}}, "ground_state": {"method": "r²SCAN", "program": "our DFT code", "energy_above_hull_meV_per_atom": 0, "magnetic_order": "none"}, "notes_on_the_results": {"notes": ["Aligned by the mean electrostatic potential, HSE06's valence-band top lies 0.25 eV below r²SCAN's, and its conduction-band bottom 0.11 eV above r²SCAN's, whose gap is 0.04 eV with the supercell's settings. Since its bands meet or nearly do, r²SCAN's edges needn't be the same states as HSE06's, so whatever rests on them is rough. Spin–orbit coupling is left out, and may narrow that gap by up to a few tenths of an eV. Unless it is said below, a deep level stays put while those edges move, so its depth changes by that edge's shift.", "The level (0/−1) is shallow: no deeper state of its hole was found by a search that began in PBEsol, and a hydrogen-like model with a calculated band mass of 0.43 free-electron masses binds it by roughly 0.013 eV. The level (−1/−2) is shallow: no deeper state of its hole was found by a search that began in PBEsol, and a hydrogen-like model with a calculated band mass of 0.43 free-electron masses binds it by roughly 0.053 eV.", "At a charge of −2, its 6 nearest Te (at first 2.64 to 3.06 Å away) move about 0.05 Å inwards, and its 3 nearest Cu (at first 2.79 to 2.97 Å away) move by up to 0.1 Å outwards and 0.1 Å inwards.", "With the Fermi level at the valence-band top, the formation energy is 3.61 eV at a charge of +2 and 3.76 eV at +1. By these runs those charges are never stable, and in a larger cell the defect may not keep them.", "At a charge of −4, where it isn't stable, the last carriers may be the band's own, which only so small a cell holds near the defect. The size correction reaches 1.9 eV, so the energy at a charge of −4 is less sure. With so narrow a gap in r²SCAN the bands are far from parabolic, so the band mass is rough, and so is a shallow level's depth.", "The remaining notes are on the crystal's structure and ground state.", "Spin–orbit coupling takes the ground state's density of states at the Fermi level from 0.03 to 0.06 per eV per atom."]}, "run_times": {"this_property": ["Our DFT code, r²SCAN single point (12 atoms, 36 k-points): 7 s on 4 vCPUs (Intel Xeon 6975P-C).", "Our DFT code, HSE06 single point with band energies, 4 runs (12 atoms, 64 k-points): from 3.5 min (bands at 11 k-points) to 7.4 min (bands at 9 k-points) on 16 vCPUs, summing to 22 min.", "Our DFT code, HSE06 single point (12 atoms, 64 k-points): 2.6 min on 16 vCPUs (AMD EPYC).", "Our DFT code, r²SCAN single point with band energies (12 atoms, 80 k-points, bands at 4 k-points): 19 s on 4 vCPUs (AMD EPYC).", "Our DFT code, r²SCAN DFPT permittivity and Born charges with their ground state (12 atoms, 36 k-points): 3.2 min on 16 vCPUs (AMD EPYC).", "Our DFT code, r²SCAN DFPT Γ-point phonons with their ground state (12 atoms, 36 k-points): 15 min on 16 vCPUs (AMD EPYC).", "pydefect, finite-size charge corrections, 31 runs: 2 to 3 s each on 4 vCPUs, summing to 69 s.", "Its runs, timed or not, include those on the perfect crystal, and any on an element, but not those behind its hull of competing phases."]}}